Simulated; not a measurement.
{"material": "amorphous Al₂Si₂O₇ on monolayer WS₂", "family": "amorphous insulators on monolayer channels", "design": {"channel": "WS2", "host": "Al", "guest": "Si", "share": 0.5, "nitrogen": 0}, "what": "one cell of amorphous Al₂Si₂O₇", "formula": "Al22O77Si22", "method": "Quenched from the melt with the learned potential PET-MAD, which also gave the vibrations, and relaxed with its cell in r²SCAN (our DFT code). The gap with vibrations is from one snapshot, so its difference from the gap at rest is noisy. A gap is at Γ. It passes over one filled level for every 20 anions, and up to as many empty ones that are spread over fewer than ten atoms. The optical permittivity is from r²SCAN in VASP.", "check_against_measurements": {"summary": "This method failed its check, against 20 barriers for holes by photoemission on MoS₂ and WS₂ of one or more layers. A change of insulator was 1.31 eV off (root mean square), where 0.5 was allowed and predicting no change gives 1.28. The values were 1.0 eV off, and the worst, one each of TiO₂ and ZnO, 2.5 eV. Three changes of channel on silica were 0.95 eV off, against 0.57. Six conduction edges by internal photoemission were from 0.4 eV too low to 1.4 eV too high. These figures are from before hydrogen was tethered to the anions in the melt. The channel's gap, which the barrier for electrons subtracts, is unchecked, as are the density, the permittivity and the bonds.", "properties": {}}, "caveats": ["By our own rule, a cell is partly crystallised if its cations' strongest Bragg peak is over half a perfect crystal's. Glassy ones have 0.15 to 0.4 of it, and some lie between.", "The hybrid's gaps of these glasses can miss those of real films by about 2 eV either way. Silica's is 9.9 eV against a measured 8.9 (Afanas'ev and Stesmans, 2000)."], "quench_ps": 13.8, "partly_crystallised": false, "density_g_cm3": 2.507, "optical_permittivity_zz": 2.336, "gap_ev": {"r2scan": 5.024, "hse06": 6.137, "dielectric_dependent_pbe0": 8.743, "dielectric_dependent_pbe0_with_vibrations": 8.454}, "cations": {"Al": {"anions_around": 4.318, "median_bond_angstrom": 1.792}, "Si": {"anions_around": 4.045, "median_bond_angstrom": 1.622}}, "largest_force_left_ev_angstrom": 0.033, "structure_from_learned_potential": {"lattice_angstrom": [[11.803, 0.0, 0.0], [0.0, 11.803, 0.0], [0.0, 0.0, 11.803]], "sites_fractional": [["O", 0.1156, 0.4632, 0.6664], ["O", 0.3762, 0.6022, 0.2198], ["O", 0.5454, 0.4663, 0.1972], ["O", 0.4542, 0.8989, 0.8343], ["O", 0.0601, 0.8923, 0.0791], ["O", 0.3458, 0.4019, 0.1213], ["O", 0.2331, 0.993, 0.4362], ["Si", 0.1996, 0.8617, 0.389], ["O", 0.643, 0.6414, 0.0984], ["O", 0.2216, 0.0183, 0.9764], ["O", 0.8066, 0.6466, 0.3369], ["O", 0.6249, 0.1025, 0.1844], ["O", 0.5128, 0.5118, 0.8629], ["O", 0.5805, 0.1395, 0.4216], ["Al", 0.4466, 0.8806, 0.3112], ["O", 0.3755, 0.4086, 0.3372], ["Si", 0.5241, 0.0543, 0.5052], ["Al", 0.6633, 0.1804, 0.3072], ["O", 0.0161, 0.7072, 0.6796], ["Si", 0.207, 0.688, 0.9467], ["O", 0.019, 0.0751, 0.3404], ["Si", 0.8625, 0.5966, 0.2185], ["Si", 0.3736, 0.2862, 0.0543], ["Al", 0.8873, 0.6182, 0.6919], ["Si", 0.6512, 0.5078, 0.1193], ["O", 0.7393, 0.0748, 0.8061], ["Al", 0.6745, 0.4285, 0.4037], ["O", 0.1567, 0.6495, 0.2907], ["O", 0.4981, 0.9256, 0.4466], ["Al", 0.9044, 0.9083, 0.5712], ["Al", 0.9725, 0.7829, 0.8271], ["Al", 0.7519, 0.0505, 0.6524], ["O", 0.1493, 0.4315, 0.3429], ["O", 0.0345, 0.5904, 0.4622], ["Si", 0.0074, 0.4004, 0.7228], ["O", 0.2588, 0.8061, 0.8736], ["Al", 0.3842, 0.5518, 0.812], ["O", 0.4643, 0.7185, 0.4985], ["O", 0.6689, 0.7596, 0.4587], ["O", 0.41, 0.0891, 0.567], ["Si", 0.0798, 0.0105, 0.7246], ["O", 0.8636, 0.2407, 0.4422], ["Al", 0.0356, 0.9713, 0.2121], ["O", 0.7429, 0.4015, 0.5292], ["O", 0.7609, 0.2078, 0.648], ["Al", 0.1647, 0.1094, 0.3339], ["O", 0.4322, 0.1905, 0.1345], ["O", 0.5033, 0.8107, 0.0382], ["O", 0.0481, 0.1625, 0.9901], ["Si", 0.5342, 0.9037, 0.946], ["Al", 0.2902, 0.0088, 0.5867], ["O", 0.2684, 0.5799, 0.9011], ["Al", 0.1451, 0.8963, 0.9554], ["Al", 0.2664, 0.6952, 0.2106], ["O", 0.6709, 0.322, 0.3107], ["O", 0.1501, 0.0832, 0.1793], ["O", 0.888, 0.6963, 0.1297], ["O", 0.4563, 0.3142, 0.9506], ["Si", 0.502, 0.0738, 0.1302], ["O", 0.5936, 0.5524, 0.403], ["O", 0.2342, 0.7309, 0.0722], ["Al", 0.3378, 0.7196, 0.5808], ["Si", 0.5612, 0.6809, 0.4043], ["O", 0.8642, 0.2481, 0.8848], ["O", 0.3848, 0.6905, 0.7335], ["O", 0.6173, 0.9961, 0.5944], ["O", 0.206, 0.0521, 0.6964], ["Si", 0.1709, 0.1252, 0.0428], ["Al", 0.5833, 0.844, 0.5596], ["O", 0.7796, 0.0512, 0.0473], ["O", 0.6335, 0.3166, 0.821], ["O", 0.8896, 0.9346, 0.1875], ["O", 0.7733, 0.4972, 0.1841], ["O", 0.3093, 0.817, 0.3106], ["Si", 0.4112, 0.472, 0.2192], ["O", 0.2649, 0.3763, 0.5238], ["O", 0.8934, 0.8078, 0.468], ["Al", 0.7211, 0.8057, 0.7686], ["O", 0.2438, 0.6012, 0.58], ["Si", 0.5637, 0.3934, 0.9079], ["O", 0.8095, 0.6275, 0.5688], ["O", 0.3353, 0.8668, 0.6476], ["Si", 0.8269, 0.2981, 0.5589], ["O", 0.4408, 0.9827, 0.2111], ["O", 0.8092, 0.9054, 0.6899], ["O", 0.0004, 0.1093, 0.7763], ["Si", 0.2449, 0.4644, 0.624], ["O", 0.9206, 0.4961, 0.7616], ["Si", 0.7595, 0.003, 0.1743], ["O", 0.0367, 0.9512, 0.6103], ["O", 0.9427, 0.3273, 0.6264], ["Al", 0.7447, 0.2273, 0.8039], ["O", 0.5236, 0.0287, 0.0013], ["Si", 0.2568, 0.3602, 0.3882], ["O", 0.2371, 0.2282, 0.363], ["O", 0.5327, 0.7551, 0.2875], ["O", 0.0695, 0.908, 0.8206], ["O", 0.0604, 0.3196, 0.8209], ["O", 0.074, 0.7204, 0.9243], ["O", 0.1985, 0.7813, 0.5021], ["O", 0.8353, 0.7125, 0.7959], ["O", 0.6829, 0.8877, 0.176], ["Al", 0.9219, 0.829, 0.0785], ["Al", 0.5998, 0.7701, 0.1429], ["Si", 0.9929, 0.2109, 0.8724], ["Al", 0.7803, 0.9838, 0.9199], ["O", 0.6649, 0.8818, 0.8935], ["Al", 0.8874, 0.1047, 0.4015], ["O", 0.9745, 0.5277, 0.2542], ["O", 0.0963, 0.8744, 0.3075], ["Si", 0.3611, 0.8199, 0.7795], ["O", 0.3418, 0.4536, 0.7141], ["O", 0.7855, 0.0842, 0.2922], ["O", 0.8381, 0.0317, 0.5224], ["Si", 0.0795, 0.5497, 0.3385], ["Al", 0.1033, 0.67, 0.5618], ["O", 0.6502, 0.426, 0.0108], ["O", 0.8845, 0.8699, 0.9355], ["Si", 0.8071, 0.705, 0.4592], ["O", 0.2509, 0.2333, 0.0252], ["O", 0.607, 0.7783, 0.685]]}, "structure_after_r2scan": {"lattice_angstrom": [[11.94, -0.01, 0.1], [-0.01, 11.9, 0.326], [0.1, 0.326, 11.402]], "sites_fractional": [["O", 0.1113, 0.482, 0.6658], ["O", 0.3616, 0.6025, 0.2038], ["O", 0.5346, 0.477, 0.1945], ["O", 0.4525, 0.8961, 0.8296], ["O", 0.0547, 0.8949, 0.0831], ["O", 0.3465, 0.3967, 0.1177], ["O", 0.2325, 0.9883, 0.4343], ["Si", 0.1961, 0.8579, 0.3961], ["O", 0.648, 0.6495, 0.0892], ["O", 0.2295, 0.0149, 0.9746], ["O", 0.8094, 0.6555, 0.3467], ["O", 0.6257, 0.0963, 0.174], ["O", 0.5171, 0.5145, 0.8597], ["O", 0.5774, 0.1355, 0.4089], ["Al", 0.4435, 0.8714, 0.3143], ["O", 0.3622, 0.4116, 0.3401], ["Si", 0.5222, 0.0503, 0.4999], ["Al", 0.6607, 0.181, 0.2918], ["O", 0.0157, 0.7003, 0.6909], ["Si", 0.2055, 0.6878, 0.9486], ["O", 0.0197, 0.0723, 0.3372], ["Si", 0.8584, 0.6014, 0.2299], ["Si", 0.3799, 0.2842, 0.0532], ["Al", 0.8856, 0.6166, 0.7081], ["Si", 0.6451, 0.5174, 0.1199], ["O", 0.7356, 0.0847, 0.8007], ["Al", 0.6898, 0.4386, 0.3641], ["O", 0.1448, 0.6449, 0.2767], ["O", 0.4981, 0.9206, 0.4484], ["Al", 0.9003, 0.9142, 0.5748], ["Al", 0.975, 0.7774, 0.8367], ["Al", 0.7482, 0.0588, 0.6463], ["O", 0.1404, 0.4312, 0.3563], ["O", 0.0315, 0.5939, 0.4673], ["Si", 0.0054, 0.403, 0.7177], ["O", 0.2552, 0.8019, 0.8628], ["Al", 0.383, 0.5485, 0.8232], ["O", 0.4622, 0.7103, 0.499], ["O", 0.6646, 0.7566, 0.4629], ["O", 0.4093, 0.0866, 0.5613], ["Si", 0.0808, 0.0023, 0.7275], ["O", 0.884, 0.2471, 0.426], ["Al", 0.034, 0.9698, 0.2169], ["O", 0.763, 0.4127, 0.4923], ["O", 0.7676, 0.2194, 0.6336], ["Al", 0.1645, 0.1081, 0.3337], ["O", 0.4343, 0.1869, 0.14], ["O", 0.5001, 0.8149, 0.0433], ["O", 0.0588, 0.1604, 0.9871], ["Si", 0.5314, 0.9077, 0.9428], ["Al", 0.2922, 0.0053, 0.5841], ["O", 0.2778, 0.5814, 0.9257], ["Al", 0.1567, 0.8908, 0.9699], ["Al", 0.2596, 0.7016, 0.2094], ["O", 0.6663, 0.32, 0.2933], ["O", 0.1594, 0.0789, 0.1792], ["O", 0.8842, 0.697, 0.13], ["O", 0.4722, 0.3152, 0.9528], ["Si", 0.5014, 0.0708, 0.1264], ["O", 0.5976, 0.5507, 0.3991], ["O", 0.2285, 0.7571, 0.0668], ["Al", 0.3357, 0.7155, 0.579], ["Si", 0.5621, 0.6755, 0.4087], ["O", 0.8733, 0.2453, 0.8754], ["O", 0.3829, 0.6858, 0.7353], ["O", 0.6172, 0.996, 0.5924], ["O", 0.2058, 0.0428, 0.6951], ["Si", 0.1814, 0.1223, 0.0373], ["Al", 0.5858, 0.8435, 0.5637], ["O", 0.7864, 0.0528, 0.0389], ["O", 0.6505, 0.3301, 0.8195], ["O", 0.8875, 0.9355, 0.1956], ["O", 0.7538, 0.5078, 0.2142], ["O", 0.3045, 0.8117, 0.3145], ["Si", 0.4002, 0.4744, 0.2148], ["O", 0.2591, 0.3664, 0.5397], ["O", 0.88, 0.8158, 0.4757], ["Al", 0.7228, 0.8036, 0.7776], ["O", 0.2538, 0.5917, 0.5745], ["Si", 0.5758, 0.3993, 0.9074], ["O", 0.8044, 0.6284, 0.5858], ["O", 0.342, 0.8641, 0.6384], ["Si", 0.8383, 0.3091, 0.5375], ["O", 0.44, 0.9776, 0.211], ["O", 0.8049, 0.9118, 0.698], ["O", 0.0035, 0.1026, 0.7747], ["Si", 0.2446, 0.4604, 0.6333], ["O", 0.9177, 0.4874, 0.7712], ["Si", 0.7603, 0.0044, 0.1717], ["O", 0.0326, 0.9479, 0.6133], ["O", 0.948, 0.3423, 0.6114], ["Al", 0.7532, 0.2346, 0.7948], ["O", 0.5175, 0.0323, 0.9919], ["Si", 0.2472, 0.3575, 0.3983], ["O", 0.2264, 0.228, 0.3713], ["O", 0.531, 0.7516, 0.2863], ["O", 0.0726, 0.9008, 0.8321], ["O", 0.0683, 0.3127, 0.8054], ["O", 0.0727, 0.7019, 0.9302], ["O", 0.1957, 0.7734, 0.5135], ["O", 0.8358, 0.7109, 0.8099], ["O", 0.687, 0.8871, 0.1739], ["Al", 0.9172, 0.8348, 0.0851], ["Al", 0.6033, 0.7735, 0.142], ["Si", 0.9999, 0.205, 0.8653], ["Al", 0.7811, 0.9846, 0.912], ["O", 0.6628, 0.8869, 0.8956], ["Al", 0.8887, 0.1114, 0.3912], ["O", 0.9631, 0.5225, 0.2637], ["O", 0.092, 0.8689, 0.3162], ["Si", 0.3639, 0.8157, 0.7753], ["O", 0.328, 0.4478, 0.7378], ["O", 0.7855, 0.0911, 0.2838], ["O", 0.8379, 0.039, 0.5196], ["Si", 0.0715, 0.5484, 0.3427], ["Al", 0.105, 0.6489, 0.5781], ["O", 0.6584, 0.4357, 0.0137], ["O", 0.8811, 0.8701, 0.9367], ["Si", 0.8015, 0.709, 0.4713], ["O", 0.263, 0.2294, 0.0144], ["O", 0.6099, 0.7755, 0.6944]]}, "run_times": ["r²SCAN and HSE06 on the channel in our DFT code, 2 runs (3 to 12 atoms): 22 to 28 s each on 16 vCPUs (AMD EPYC, Intel Xeon).", "melt, quench and vibrations of the glass with PET-MAD, 6 runs (121 atoms): 1,973 to 2,787 s each on 4 vCPUs (AMD EPYC).", "r²SCAN relaxation of the glass in our DFT code, 6 runs (121 atoms): 88 to 274 s each on 16 vCPUs (AMD EPYC).", "levels of the glass in our DFT code, once with HSE06 and twice with dielectric-dependent PBE0, 6 runs (121 atoms): 221 to 248 s each on 16 vCPUs (AMD EPYC).", "melt and quench of the film with PET-MAD, 16 runs (144 atoms): 880 to 1,830 s each on 4 vCPUs (AMD EPYC, Intel Xeon).", "relaxation of the sheet on the film with PET-MAD and D3, 16 runs (180 atoms): 445 to 787 s each on 4 vCPUs (AMD EPYC).", "r²SCAN+rVV10 relaxation of the stack in our DFT code, 16 runs (180 atoms): 59 to 213 s each on 16 vCPUs (AMD EPYC, Intel Xeon)."]}